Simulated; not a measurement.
{"formula": "BeF2", "space_group": "P3_121", "property": "Seebeck coefficient against doping and temperature", "of": {"carriers": "electrons"}, "method": {"name": "Boltzmann equation at a constant relaxation time, on HSE06's bands with spin–orbit coupling, as our own script fitted them to its levels and r²SCAN's", "program": "The DFT code and BoltzTraP2 26.3.1", "known_error": "In our only tests with gaps over 1 eV in r²SCAN, on three oxides and TiCoSb, whose gaps reach 2.2 eV, it fell short of all 14 measured coefficients, typically by a third."}, "notes": ["BoltzTraP2 interpolated the bands from 90 k-points that symmetry leaves distinct, and misses further points near the edges by about 2 meV.", "Each mass is that of one parabolic band with as many electrons and the same conductivity or Seebeck coefficient.", "The values without an axis are for grains of all orientations side by side.", "While one sign of carrier conducts, the coefficient depends on how the relaxation time changes with energy, and not on its length. The second set of values has scattering in proportion to the density of states, which in doped crystals missed measurements by more, nearly always falling short, and sometimes had the wrong sign.", "The highest power factor is sought among the dopings of 10¹⁷ to 10²¹ per cm³ that give the coefficient the carriers' own sign, and leave the Fermi level within 0.5 eV of the gap.", "Doping only moves the Fermi level in the static crystal's bands, which is crude at 10²¹ per cm³. Phonon drag and polarons are left out, and whether the crystal can be so doped or so heated isn't calculated.", "The remaining notes are on the crystal's structure and ground state.", "The gap of a halide in r²SCAN is typically 25 to 35% too narrow, by our tests."], "caution": "Some of these results are doubtful; see the notes after them.", "structure": {"cell": {"a": 4.68, "c": 5.139}, "sites": [["Be", "3a", 0.4631, 0, "1/3"], ["F", "6c", 0.1339, 0.7213, 0.4441]], "relaxed_in": "r²SCAN", "starting_structure": "a measured one from the Crystallography Open Database"}, "values": {"net_doping_per_cm3": [1e+18, 1e+19, 1e+20, 1e+21], "seebeck_coefficient_microvolt_per_K": {"300 K": [-437, -244, -86, null], "600 K": [-527, -331, -149, null], "900 K": [-580, -383, -194, null]}, "seebeck_coefficient_with_scattering_by_density_of_states_microvolt_per_K": {"300 K": [-388, -200, -61, null], "600 K": [-481, -286, -113, null], "900 K": [-533, -336, -153, null]}, "seebeck_coefficient_by_axis_microvolt_per_K": {"a": {"300 K": [-437, -244, -86, null], "600 K": [-527, -331, -149, null], "900 K": [-580, -382, -194, null]}, "c": {"300 K": [-438, -245, -86, null], "600 K": [-528, -331, -149, null], "900 K": [-580, -383, -194, null]}}, "conductivity_over_relaxation_time_1e18_per_ohm_m_s": {"300 K": [0.043, 0.43, 4.3, null], "600 K": [0.043, 0.43, 4.2, null], "900 K": [0.042, 0.42, 4.2, null]}, "conductivity_over_relaxation_time_by_axis_1e18_per_ohm_m_s": {"a": {"300 K": [0.043, 0.43, 4.3, null], "600 K": [0.043, 0.42, 4.2, null], "900 K": [0.042, 0.42, 4.2, null]}, "c": {"300 K": [0.043, 0.43, 4.3, null], "600 K": [0.043, 0.43, 4.3, null], "900 K": [0.043, 0.42, 4.2, null]}}, "fermi_level_above_the_conduction_band_bottom_eV": {"300 K": [-0.07, 0.0, 0.12, null], "600 K": [-0.19, -0.06, 0.1, null], "900 K": [-0.33, -0.15, 0.07, null]}, "conductivity_mass_in_electron_masses": {"300 K": [0.65, 0.65, 0.66, null], "600 K": [0.66, 0.66, 0.67, null], "900 K": [0.67, 0.67, 0.67, null]}, "seebeck_mass_in_electron_masses": {"300 K": [0.65, 0.65, 0.65, null], "600 K": [0.65, 0.65, 0.65, null], "900 K": [0.65, 0.65, 0.65, null]}, "highest_power_factor_over_relaxation_time_1e10_W_per_m_K2_s": {"300 K": 3.4, "600 K": 9.5, "900 K": 17}, "doping_at_that_power_factor_per_cm3": {"300 K": 5e+19, "600 K": 1e+20, "900 K": 2e+20}, "seebeck_coefficient_at_that_power_factor_microvolt_per_K": {"300 K": -129, "600 K": -133, "900 K": -131}, "gap_of_these_bands_eV": 10.91}, "ground_state": {"method": "r²SCAN", "program": "dft", "energy_above_hull_meV_per_atom": 0, "magnetic_order": "none"}, "notes_on_the_results": {"notes": ["The bands are r²SCAN's, corrected by a fit to HSE06's own levels at 61 k-points. Near the edges the fit misses a point that is left out of it by about 1 meV, on average.", "The bands have a gap of 10.91 eV, against a gap of 9.43 eV in r²SCAN with spin–orbit coupling.", "Within 0.3 eV of their bottom, the conduction bands have minima at Γ (one valley).", "A null Seebeck coefficient at one doping is where the Fermi level would lie over 0.5 eV beyond the gap, which wasn't calculated."]}, "run_times": {"this_property": ["r²SCAN+SOC single point with band energies, 2 runs (9 atoms, 5×5×5 k-mesh, bands at 62 k-points): 7 to 9 s each on 16 vCPUs (AMD EPYC).", "r²SCAN+SOC single point with band energies, 3 runs (9 atoms, 5×5×5 k-mesh): from 8 s (bands at 3 k-points) to 10 s (bands at 13 k-points) on 4 vCPUs (AMD EPYC), summing to 27 s.", "Gaussian-process model of a hybrid's correction to the bands, 3 runs: 1 to 3 s each on 4 vCPUs, summing to 6 s.", "HSE06+SOC single point with band energies, 2 runs (9 atoms, 4×4×4 k-mesh, light settings): 63 s (bands at 20 k-points) and 69 s (bands at 28 k-points) on 16 vCPUs (AMD EPYC).", "BoltzTraP2, band interpolation and Boltzmann transport (9 atoms, 20 bands, 90 irreducible k-points): 11 s on 4 vCPUs (AMD EPYC).", "BoltzTraP2, band interpolation and search for valleys (9 atoms, 20 bands, 90 irreducible k-points): 4 s on 4 vCPUs (AMD EPYC).", "Together these used 43 vCPU-minutes."]}}